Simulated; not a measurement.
{"material": "amorphous Zn₃₇Sn₃₆In₂₇ oxide", "family": "amorphous oxide semiconductors", "design": {"base": "In", "second": "Sn", "second_percent": 36, "third": "Zn", "third_percent": 37, "fourth": null, "fourth_percent": 0}, "nominal_atomic_percent": {"In": 10.82, "O": 59.92, "Sn": 14.43, "Zn": 14.83}, "method": "One cell of this glass, which learned potentials quenched from the melt and DFT then relaxed. One cell's values scatter about the glass's. Springs kept the hot anions from pairing. So fast a quench leaves more disorder than a real glass has, and the composition may really crystallise or unmix. VASP then calculated the cells in r²SCAN+rVV10 at one k-point, without spin. A cell counts as relaxed if no force is over 0.15 eV/Å. A learned potential proposes how the ions follow a strain or a field, and directions in which it slides are pinned. That can leave one cell's modulus a fifth too high. The moduli are Voigt's averages, an upper bound. Neighbours are counted within 1.32 times the cation's usual distance to its three nearest anions, and their means are over the cations. The mean bond length averages each kind of bond's median. The formation energy is from the elements' crystals and molecules, whose runs had their own cutoff and k-meshes, with no correction. The electrons' responses are plain r²SCAN's. The spectrum is of independent electrons on a finer mesh, with the empty bands raised by HSE06's shift. Tauc's line is fitted where α is 30,000 to 200,000 per cm, and no gap is given where it ends well below the cells' lowest transitions. The index is at 633 nm, from ε∞ in a finite field, with that spectrum's dispersion.", "check_against_measurements": {"summary": "Against measurements on dense films and bulk glasses of oxides and oxynitrides, this method's mean error, and its root-mean-square error in a change, were: density 1% low and 5% (45 cases); Young's modulus 18% low and 21% (29 cases); index 1% high and 3% (34 cases); dielectric constant κ 3% low and 37% (76 cases); Tauc gap 13% low and 23% (31 cases, and 1 with no value). Over amorphous materials of all sorts, they were 1% high and 2% for 50 bond lengths, and 1% high and 13% for 53 coordination numbers. No formation energy or thermal conductivity was compared.", "properties": {"density": {"bar": "met", "least_change_taken_as_resolved": "12%"}, "Young's modulus": {"bar": "missed, with an error in a change of 21% (23% among films), against a bar of 11% and 64% for predicting no change", "least_change_taken_as_resolved": "26%"}, "refractive index": {"bar": "missed, with an error in a change of 4.1% among films, against a bar of 3.5% and 19% for predicting no change", "least_change_taken_as_resolved": "7%"}, "dielectric constant κ": {"bar": "missed, with an error in a change of 37% (45% among films), against a bar of 15% and 90% for predicting no change", "least_change_taken_as_resolved": "57%"}, "mean bond length": {"bar": "missed, with an error in a change of 2.7% among films, against a bar of 2% and 22% for predicting no change", "least_change_taken_as_resolved": "4%"}, "mean coordination number": {"bar": "missed, with an error in a change of 13% (15% among films), against a bar of 10% and 69% for predicting no change", "least_change_taken_as_resolved": "17%"}}}, "atoms_in_the_cell": {"In": 12, "O": 60, "Sn": 14, "Zn": 14}, "density_g_per_cm3": 6.584, "youngs_modulus_gpa": 132.042, "mean_coordination": 5.325, "mean_bond_length_angstrom": 2.078, "formation_energy_ev_per_atom": -1.747, "bulk_modulus_gpa": 134.623, "shear_modulus_gpa": 49.397, "failures": [], "structure_from_the_learned_potential": {"cubic_cell_side_angstrom": 10.751, "positions_angstrom": {"In": [[0.497, 3.424, 6.821], [10.308, 0.597, 5.878], [6.522, 9.369, 0.767], [2.868, 8.827, 10.477], [2.455, 3.844, 9.846], [7.226, 4.238, 2.604], [4.549, 9.612, 4.659], [7.884, 4.136, 8.646], [4.61, 2.31, 8.021], [0.688, 9.17, 3.306], [4.812, 7.226, 2.727], [9.029, 1.031, 9.175]], "O": [[2.309, 9.159, 4.522], [1.645, 1.425, 6.114], [6.682, 5.117, 6.219], [10.625, 1.821, 7.95], [8.709, 10.685, 7.407], [3.474, 4.859, 0.764], [2.329, 10.436, 1.097], [2.863, 6.336, 3.443], [0.489, 4.7, 2.403], [4.069, 8.769, 6.496], [5.978, 8.001, 4.461], [9.817, 2.452, 5.094], [8.366, 7.894, 5.75], [7.774, 2.492, 7.19], [6.915, 5.828, 9.355], [1.522, 1.659, 3.144], [5.71, 5.432, 3.39], [4.186, 4.576, 8.886], [4.266, 0.822, 3.927], [7.514, 10.11, 2.466], [4.653, 1.771, 0.965], [8.814, 5.194, 1.432], [3.807, 3.575, 3.637], [7.227, 2.13, 2.166], [9.78, 9.866, 4.485], [6.767, 10.599, 4.992], [8.436, 7.492, 2.849], [9.449, 4.647, 6.854], [0.128, 0.183, 10.015], [3.272, 7.471, 1.182], [9.977, 2.25, 1.824], [8.773, 4.729, 4.009], [9.606, 7.281, 8.025], [4.186, 2.912, 6.11], [6.601, 3.042, 4.493], [3.899, 5.809, 5.925], [0.899, 8.033, 9.935], [4.118, 7.285, 9.198], [2.734, 1.991, 8.831], [0.529, 9.883, 7.106], [0.135, 6.674, 4.755], [1.437, 4.724, 8.177], [1.052, 2.746, 0.144], [8.395, 8.406, 10.623], [7.579, 0.43, 10.678], [1.052, 5.404, 10.711], [8.606, 2.826, 10.261], [10.403, 10.226, 1.759], [1.685, 6.971, 7.016], [4.941, 9.686, 10.24], [2.8, 9.834, 8.608], [4.904, 9.355, 2.445], [6.016, 7.095, 0.917], [6.196, 2.792, 9.183], [0.417, 7.43, 2.079], [9.659, 5.047, 9.533], [1.491, 4.031, 5.1], [5.339, 0.399, 7.597], [6.557, 8.316, 7.771], [6.04, 4.18, 0.811]], "Sn": [[5.095, 4.422, 5.05], [4.874, 9.295, 8.255], [2.862, 2.134, 4.663], [6.514, 2.175, 0.255], [7.851, 9.013, 4.123], [5.137, 5.752, 10.325], [1.429, 0.53, 8.38], [0.87, 1.041, 1.216], [2.015, 5.993, 5.2], [1.96, 6.07, 1.641], [9.883, 6.137, 3.062], [8.177, 3.646, 5.619], [10.154, 3.947, 0.448], [0.403, 6.343, 8.941]], "Zn": [[3.464, 6.119, 7.79], [0.126, 3.051, 3.52], [10.274, 9.028, 0.136], [3.995, 0.223, 1.907], [8.704, 0.727, 1.849], [7.823, 7.508, 8.957], [6.279, 1.235, 3.692], [7.955, 6.849, 0.938], [7.023, 0.63, 6.755], [4.332, 3.491, 1.836], [9.439, 8.958, 7.113], [9.555, 6.437, 6.176], [6.498, 7.129, 6.188], [2.104, 8.861, 6.515]]}}, "structure_relaxed_by_dft": {"cubic_cell_side_angstrom": 10.742, "positions_angstrom": {"In": [[0.51, 3.426, 6.824], [10.282, 0.604, 5.881], [6.527, 9.363, 0.754], [2.866, 8.82, 10.463], [2.455, 3.841, 9.841], [7.227, 4.229, 2.598], [4.528, 9.601, 4.652], [7.894, 4.136, 8.632], [4.611, 2.338, 8.023], [0.648, 9.128, 3.342], [4.812, 7.219, 2.718], [9.008, 1.035, 9.163]], "O": [[2.295, 9.122, 4.524], [1.634, 1.43, 6.103], [6.678, 5.106, 6.227], [10.609, 1.83, 7.952], [8.689, 10.676, 7.403], [3.485, 4.87, 0.761], [2.356, 10.475, 1.028], [2.865, 6.313, 3.437], [0.493, 4.688, 2.397], [4.063, 8.759, 6.49], [5.96, 7.982, 4.458], [9.793, 2.443, 5.073], [8.349, 7.889, 5.757], [7.789, 2.481, 7.181], [6.917, 5.817, 9.337], [1.527, 1.663, 3.136], [5.712, 5.424, 3.384], [4.2, 4.542, 8.875], [4.253, 0.821, 3.92], [7.523, 10.078, 2.456], [4.656, 1.778, 0.939], [8.814, 5.189, 1.43], [3.804, 3.572, 3.631], [7.218, 2.123, 2.171], [9.746, 9.865, 4.49], [6.741, 10.583, 4.983], [8.433, 7.48, 2.853], [9.449, 4.638, 6.847], [0.112, 0.187, 10.011], [3.258, 7.493, 1.204], [9.965, 2.245, 1.825], [8.766, 4.726, 4.009], [9.595, 7.27, 8.023], [4.183, 2.909, 6.104], [6.595, 3.037, 4.498], [3.898, 5.798, 5.924], [0.898, 8.028, 9.927], [4.099, 7.256, 9.207], [2.727, 1.993, 8.819], [0.518, 9.886, 7.108], [0.132, 6.681, 4.746], [1.452, 4.726, 8.171], [1.048, 2.738, 0.133], [8.386, 8.4, 10.606], [7.575, 0.426, 10.67], [1.06, 5.406, 10.699], [8.602, 2.825, 10.262], [10.42, 10.206, 1.773], [1.674, 6.964, 7.013], [4.938, 9.67, 10.226], [2.793, 9.827, 8.591], [4.919, 9.356, 2.442], [6.014, 7.088, 0.91], [6.226, 2.776, 9.16], [0.415, 7.414, 2.075], [9.665, 5.034, 9.522], [1.484, 4.04, 5.095], [5.321, 0.415, 7.595], [6.535, 8.307, 7.769], [6.05, 4.18, 0.802]], "Sn": [[5.092, 4.417, 5.044], [4.864, 9.303, 8.241], [2.856, 2.137, 4.658], [6.524, 2.178, 0.252], [7.823, 8.995, 4.125], [5.145, 5.743, 10.308], [1.419, 0.534, 8.391], [0.871, 1.039, 1.223], [2.014, 6.001, 5.195], [1.962, 6.07, 1.636], [9.878, 6.124, 3.059], [8.173, 3.642, 5.612], [10.147, 3.938, 0.45], [0.408, 6.343, 8.931]], "Zn": [[3.451, 6.099, 7.788], [0.122, 3.05, 3.522], [10.259, 9.025, 0.134], [4.007, 0.225, 1.886], [8.705, 0.715, 1.871], [7.814, 7.499, 8.938], [6.257, 1.237, 3.69], [7.956, 6.841, 0.935], [7.005, 0.643, 6.741], [4.333, 3.49, 1.831], [9.429, 8.951, 7.118], [9.538, 6.434, 6.172], [6.471, 7.118, 6.19], [2.096, 8.862, 6.53]]}}, "run_times": ["melt and quench on the learned potential PET-MAD-S 1.6 (with VASP's single points, to correct its pressure), 6 runs (97 to 100 atoms): 2,939 to 10,404 s each on 16 vCPUs (AMD EPYC).", "r²SCAN+rVV10 relaxation in VASP, 6 runs (97 to 100 atoms): 895 to 4,231 s each on 16 vCPUs (AMD EPYC).", "r²SCAN response to a field in VASP, 4 runs (97 to 100 atoms): 1,699 to 3,641 s each on 16 vCPUs (AMD EPYC).", "r²SCAN+rVV10 force constants in VASP, 4 runs (97 to 100 atoms): 1,216 to 2,141 s each on 16 vCPUs (AMD EPYC, Intel Xeon).", "r²SCAN+rVV10 elastic constants in VASP, 6 runs (97 to 100 atoms): 1,372 to 4,358 s each on 16 vCPUs (AMD EPYC, Intel Xeon).", "HSE06 levels in VASP, 4 runs (97 to 100 atoms): 210 to 378 s each on 16 vCPUs (AMD EPYC, Intel Xeon).", "r²SCAN optical spectrum in VASP, 4 runs (97 to 100 atoms): 1,365 to 2,088 s each on 16 vCPUs (AMD EPYC, Intel Xeon)."]}